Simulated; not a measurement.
{"material": "amorphous Zn₀.₆Y₀.₄O₁.₂ on monolayer WS₂", "family": "amorphous insulators on monolayer channels", "design": {"channel": "WS2", "host": "Zn", "guest": "Y", "share": 0.4, "nitrogen": 0}, "what": "one cell of amorphous Zn₀.₆Y₀.₄O₁.₂", "formula": "Y22Zn33O66", "method": "Quenched from the melt with the learned potential PET-MAD, which also gave the vibrations, and relaxed with its cell in r²SCAN (our DFT code). The gap with vibrations is from one snapshot, so its difference from the gap at rest is noisy. A gap is at Γ. It passes over one filled level for every 20 anions, and up to as many empty ones that are spread over fewer than ten atoms. The optical permittivity is from r²SCAN in VASP.", "check_against_measurements": {"summary": "This method failed its check, against 20 barriers for holes by photoemission on MoS₂ and WS₂ of one or more layers. A change of insulator was 1.31 eV off (root mean square), where 0.5 was allowed and predicting no change gives 1.28. The values were 1.0 eV off, and the worst, one each of TiO₂ and ZnO, 2.5 eV. Three changes of channel on silica were 0.95 eV off, against 0.57. Six conduction edges by internal photoemission were from 0.4 eV too low to 1.4 eV too high. These figures are from before hydrogen was tethered to the anions in the melt. The channel's gap, which the barrier for electrons subtracts, is unchecked, as are the density, the permittivity and the bonds.", "properties": {}}, "caveats": ["By our own rule, a cell is partly crystallised if its cations' strongest Bragg peak is over half a perfect crystal's. Glassy ones have 0.15 to 0.4 of it, and some lie between.", "The hybrid's gaps of these glasses can miss those of real films by about 2 eV either way. Silica's is 9.9 eV against a measured 8.9 (Afanas'ev and Stesmans, 2000)."], "quench_ps": 14.1, "partly_crystallised": false, "density_g_cm3": 5.255, "optical_permittivity_zz": 3.908, "gap_ev": {"r2scan": 2.415, "hse06": 3.527, "dielectric_dependent_pbe0": 4.311, "dielectric_dependent_pbe0_with_vibrations": 4.148}, "cations": {"Y": {"anions_around": 6.091, "median_bond_angstrom": 2.295}, "Zn": {"anions_around": 3.97, "median_bond_angstrom": 1.979}}, "largest_force_left_ev_angstrom": 0.032, "structure_from_learned_potential": {"lattice_angstrom": [[11.79, 0.0, 0.0], [0.0, 11.79, 0.0], [0.0, 0.0, 11.79]], "sites_fractional": [["O", 0.4842, 0.7335, 0.1838], ["Y", 0.402, 0.6284, 0.3225], ["O", 0.7817, 0.4767, 0.8188], ["O", 0.4349, 0.0102, 0.0885], ["Y", 0.9922, 0.713, 0.636], ["O", 0.0625, 0.3825, 0.8172], ["Y", 0.4033, 0.4297, 0.8506], ["Zn", 0.6383, 0.9252, 0.9247], ["O", 0.451, 0.2318, 0.9091], ["Y", 0.4449, 0.7223, 0.7972], ["Zn", 0.1735, 0.8894, 0.7947], ["O", 0.6944, 0.2688, 0.9597], ["O", 0.896, 0.6233, 0.9597], ["Zn", 0.2069, 0.6579, 0.7606], ["O", 0.145, 0.2246, 0.259], ["O", 0.3645, 0.7837, 0.4326], ["O", 0.4335, 0.2532, 0.4653], ["O", 0.1806, 0.1966, 0.9994], ["Zn", 0.3179, 0.9052, 0.0205], ["Zn", 0.6959, 0.906, 0.3516], ["O", 0.6074, 0.6789, 0.7022], ["O", 0.7021, 0.5949, 0.0883], ["O", 0.5652, 0.1539, 0.6219], ["O", 0.323, 0.0414, 0.3228], ["O", 0.5841, 0.6755, 0.3944], ["Y", 0.461, 0.0599, 0.4701], ["Zn", 0.0204, 0.3036, 0.1805], ["Zn", 0.2995, 0.1667, 0.8905], ["Y", 0.833, 0.4316, 0.3926], ["Y", 0.5464, 0.1675, 0.0647], ["Zn", 0.6427, 0.4637, 0.1559], ["Zn", 0.3159, 0.3077, 0.5619], ["O", 0.9748, 0.7632, 0.4572], ["Y", 0.9337, 0.7981, 0.9135], ["Zn", 0.4798, 0.2101, 0.7483], ["Zn", 0.338, 0.4174, 0.1398], ["O", 0.0996, 0.9495, 0.3715], ["Zn", 0.4509, 0.6667, 0.0453], ["O", 0.7526, 0.8366, 0.4897], ["Zn", 0.6605, 0.683, 0.234], ["O", 0.2799, 0.4348, 0.99], ["O", 0.9733, 0.5477, 0.7033], ["O", 0.6854, 0.8404, 0.1942], ["Zn", 0.5305, 0.8992, 0.175], ["O", 0.8541, 0.2442, 0.4007], ["Zn", 0.8383, 0.4618, 0.6565], ["O", 0.79, 0.5614, 0.5351], ["Y", 0.0336, 0.0702, 0.0148], ["O", 0.6897, 0.0319, 0.0407], ["Y", 0.0862, 0.8479, 0.2094], ["Zn", 0.9539, 0.5055, 0.866], ["Zn", 0.3355, 0.8805, 0.2988], ["O", 0.5299, 0.8912, 0.8124], ["O", 0.1833, 0.2095, 0.4933], ["O", 0.1717, 0.673, 0.5867], ["Zn", 0.8376, 0.308, 0.0388], ["Y", 0.2785, 0.1308, 0.1625], ["O", 0.1862, 0.9701, 0.1005], ["O", 0.4045, 0.2653, 0.1614], ["O", 0.8779, 0.8327, 0.7214], ["O", 0.2453, 0.7533, 0.242], ["O", 0.9815, 0.3976, 0.0389], ["O", 0.949, 0.9046, 0.079], ["Y", 0.217, 0.8457, 0.5297], ["Zn", 0.1718, 0.0945, 0.3824], ["O", 0.5478, 0.3763, 0.7195], ["O", 0.2107, 0.4307, 0.5549], ["O", 0.085, 0.7382, 0.8128], ["Zn", 0.135, 0.3585, 0.9645], ["Zn", 0.8014, 0.9311, 0.1332], ["O", 0.0211, 0.1769, 0.6735], ["Y", 0.6878, 0.8536, 0.6861], ["Zn", 0.0809, 0.4309, 0.6536], ["Y", 0.5997, 0.5664, 0.5441], ["O", 0.5338, 0.9415, 0.3417], ["O", 0.4256, 0.53, 0.4832], ["O", 0.2837, 0.025, 0.8118], ["O", 0.7396, 0.7994, 0.9039], ["Zn", 0.2981, 0.5692, 0.5705], ["O", 0.3352, 0.5653, 0.7432], ["O", 0.9944, 0.4372, 0.2792], ["Y", 0.8964, 0.5532, 0.14], ["Zn", 0.7596, 0.12, 0.9148], ["O", 0.3167, 0.0075, 0.5679], ["Y", 0.9253, 0.9412, 0.4567], ["Zn", 0.5267, 0.8131, 0.4641], ["O", 0.9187, 0.1814, 0.1259], ["O", 0.0833, 0.943, 0.6276], ["O", 0.5376, 0.9206, 0.5841], ["Zn", 0.8246, 0.6954, 0.4306], ["O", 0.6393, 0.3976, 0.4452], ["O", 0.9165, 0.1501, 0.8892], ["O", 0.8003, 0.287, 0.6868], ["O", 0.491, 0.4826, 0.2088], ["O", 0.0434, 0.956, 0.8722], ["O", 0.8009, 0.6031, 0.2983], ["O", 0.8316, 0.992, 0.2995], ["O", 0.7722, 0.3749, 0.1901], ["Y", 0.5096, 0.3273, 0.3172], ["Y", 0.1918, 0.1144, 0.6566], ["Y", 0.1269, 0.3692, 0.3959], ["Zn", 0.1565, 0.5996, 0.2207], ["O", 0.978, 0.3884, 0.5219], ["O", 0.304, 0.8133, 0.7088], ["O", 0.033, 0.6749, 0.1663], ["O", 0.8444, 0.0623, 0.5695], ["O", 0.3164, 0.2566, 0.7225], ["O", 0.2555, 0.4891, 0.2735], ["O", 0.5078, 0.5761, 0.9213], ["Y", 0.7023, 0.6194, 0.9055], ["Y", 0.9321, 0.0183, 0.7356], ["O", 0.7357, 0.0249, 0.7816], ["Zn", 0.9198, 0.2265, 0.5486], ["Y", 0.7884, 0.1699, 0.2582], ["Zn", 0.5749, 0.3097, 0.5639], ["Zn", 0.7221, 0.1322, 0.6518], ["Zn", 0.6872, 0.3448, 0.8088], ["Zn", 0.9454, 0.2727, 0.7859], ["Zn", 0.4094, 0.9509, 0.7084], ["O", 0.6062, 0.1917, 0.2419], ["O", 0.3541, 0.7667, 0.9564]]}, "structure_after_r2scan": {"lattice_angstrom": [[11.831, 0.344, -0.031], [0.344, 11.87, -0.107], [-0.031, -0.107, 11.643]], "sites_fractional": [["O", 0.4551, 0.772, 0.1844], ["Y", 0.3995, 0.632, 0.3153], ["O", 0.783, 0.4784, 0.8092], ["O", 0.4419, 0.0264, 0.0846], ["Y", 0.0068, 0.7199, 0.6332], ["O", 0.0535, 0.3727, 0.816], ["Y", 0.4143, 0.443, 0.8676], ["Zn", 0.6411, 0.9321, 0.9259], ["O", 0.4497, 0.2464, 0.9137], ["Y", 0.446, 0.7231, 0.7898], ["Zn", 0.1963, 0.8625, 0.8312], ["O", 0.694, 0.2767, 0.9605], ["O", 0.8934, 0.6233, 0.9587], ["Zn", 0.211, 0.6434, 0.7548], ["O", 0.1427, 0.2206, 0.2667], ["O", 0.3754, 0.7908, 0.4263], ["O", 0.4285, 0.254, 0.4656], ["O", 0.1792, 0.1981, 0.002], ["Zn", 0.3331, 0.9436, 0.9896], ["Zn", 0.7074, 0.91, 0.3525], ["O", 0.6096, 0.6766, 0.7013], ["O", 0.7015, 0.5938, 0.0892], ["O", 0.5601, 0.1546, 0.6223], ["O", 0.322, 0.0314, 0.3222], ["O", 0.5819, 0.6724, 0.382], ["Y", 0.4544, 0.0598, 0.4733], ["Zn", 0.0165, 0.2993, 0.1845], ["Zn", 0.3011, 0.181, 0.8917], ["Y", 0.8294, 0.4284, 0.3876], ["Y", 0.5457, 0.1801, 0.069], ["Zn", 0.6403, 0.4659, 0.1548], ["Zn", 0.3049, 0.2861, 0.568], ["O", 0.9746, 0.7555, 0.4534], ["Y", 0.9366, 0.7921, 0.9114], ["Zn", 0.479, 0.2145, 0.7527], ["Zn", 0.324, 0.418, 0.1406], ["O", 0.1011, 0.9448, 0.3623], ["Zn", 0.4304, 0.7005, 0.0436], ["O", 0.749, 0.8327, 0.4926], ["Zn", 0.6701, 0.6858, 0.2353], ["O", 0.271, 0.4375, 0.9862], ["O", 0.9807, 0.5578, 0.704], ["O", 0.6874, 0.8397, 0.19], ["Zn", 0.5359, 0.9177, 0.1782], ["O", 0.8739, 0.2421, 0.3921], ["Zn", 0.8492, 0.4737, 0.6516], ["O", 0.7841, 0.5603, 0.5286], ["Y", 0.04, 0.0684, 0.0104], ["O", 0.6911, 0.0384, 0.0434], ["Y", 0.0918, 0.8465, 0.1982], ["Zn", 0.9523, 0.5037, 0.8638], ["Zn", 0.3364, 0.8713, 0.28], ["O", 0.5295, 0.8851, 0.8211], ["O", 0.1764, 0.1983, 0.5038], ["O", 0.1849, 0.6698, 0.5815], ["Zn", 0.8362, 0.3093, 0.0406], ["Y", 0.2798, 0.1312, 0.1668], ["O", 0.1923, 0.9721, 0.1004], ["O", 0.3965, 0.2691, 0.1697], ["O", 0.8816, 0.8294, 0.7244], ["O", 0.2375, 0.7379, 0.2526], ["O", 0.9774, 0.3948, 0.0407], ["O", 0.9517, 0.9074, 0.0682], ["Y", 0.2263, 0.8421, 0.5265], ["Zn", 0.1689, 0.0869, 0.3844], ["O", 0.5415, 0.3757, 0.7272], ["O", 0.21, 0.4232, 0.56], ["O", 0.095, 0.729, 0.8202], ["Zn", 0.1308, 0.359, 0.9664], ["Zn", 0.8036, 0.9268, 0.1304], ["O", 0.0153, 0.1662, 0.6738], ["Y", 0.6885, 0.8493, 0.6879], ["Zn", 0.081, 0.4257, 0.659], ["Y", 0.5995, 0.5681, 0.5369], ["O", 0.5493, 0.956, 0.3457], ["O", 0.4305, 0.523, 0.4672], ["O", 0.298, 0.0223, 0.8356], ["O", 0.7422, 0.8, 0.9021], ["Zn", 0.3038, 0.5507, 0.5621], ["O", 0.3484, 0.5612, 0.7391], ["O", 0.9949, 0.4371, 0.2835], ["Y", 0.8995, 0.5534, 0.1405], ["Zn", 0.7576, 0.1229, 0.9161], ["O", 0.3131, 0.004, 0.5721], ["Y", 0.9362, 0.9363, 0.4546], ["Zn", 0.5359, 0.8188, 0.4545], ["O", 0.9206, 0.1811, 0.125], ["O", 0.0702, 0.9312, 0.6084], ["O", 0.5359, 0.9186, 0.588], ["Zn", 0.8287, 0.6922, 0.4344], ["O", 0.6397, 0.393, 0.4508], ["O", 0.9131, 0.1435, 0.8878], ["O", 0.7934, 0.2727, 0.6885], ["O", 0.4863, 0.4887, 0.1999], ["O", 0.0592, 0.9558, 0.8608], ["O", 0.8059, 0.602, 0.2991], ["O", 0.8354, 0.9887, 0.2942], ["O", 0.7744, 0.3783, 0.1936], ["Y", 0.4979, 0.3421, 0.324], ["Y", 0.1852, 0.0982, 0.6707], ["Y", 0.1194, 0.3597, 0.4039], ["Zn", 0.1467, 0.5963, 0.2346], ["O", 0.9682, 0.3859, 0.5346], ["O", 0.3056, 0.8168, 0.7046], ["O", 0.0281, 0.6759, 0.1645], ["O", 0.8404, 0.0578, 0.5638], ["O", 0.3099, 0.2335, 0.7251], ["O", 0.2521, 0.4836, 0.2816], ["O", 0.5028, 0.5969, 0.9304], ["Y", 0.703, 0.6252, 0.9055], ["Y", 0.9298, 0.0111, 0.7326], ["O", 0.7312, 0.0209, 0.7841], ["Zn", 0.9133, 0.2204, 0.5498], ["Y", 0.7906, 0.1686, 0.2566], ["Zn", 0.5679, 0.3103, 0.567], ["Zn", 0.7165, 0.1255, 0.6511], ["Zn", 0.6906, 0.3485, 0.804], ["Zn", 0.938, 0.2663, 0.7863], ["Zn", 0.4113, 0.9511, 0.7118], ["O", 0.6101, 0.2126, 0.2423], ["O", 0.3316, 0.7874, 0.9418]]}, "run_times": ["r²SCAN and HSE06 on the channel in our DFT code, 2 runs (3 to 12 atoms): 22 to 28 s each on 16 vCPUs (AMD EPYC, Intel Xeon).", "melt, quench and vibrations of the glass with PET-MAD, 6 runs (121 atoms): 2,053 to 3,051 s each on 4 vCPUs (AMD EPYC).", "r²SCAN relaxation of the glass in our DFT code, 6 runs (121 atoms): 161 to 612 s each on 16 vCPUs (AMD EPYC).", "levels of the glass in our DFT code, once with HSE06 and twice with dielectric-dependent PBE0, 6 runs (121 atoms): 383 to 697 s each on 16 vCPUs (AMD EPYC, Intel Xeon).", "melt and quench of the film with PET-MAD, 16 runs (144 atoms): 1,755 to 3,097 s each on 4 vCPUs (AMD EPYC, Intel Xeon).", "relaxation of the sheet on the film with PET-MAD and D3, 16 runs (180 atoms): 437 to 647 s each on 4 vCPUs (AMD EPYC, Intel Xeon).", "r²SCAN+rVV10 relaxation of the stack in our DFT code, 16 runs (180 atoms): 72 to 144 s each on 16 vCPUs (AMD EPYC, Intel Xeon)."]}